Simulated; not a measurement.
{"series": "F_S in monolayer MoS₂", "what_changes": "the biaxial strain", "about": "These values are gathered from the members' own records, and the series may have further members that aren't given here. A pair of members is compared in the methods that have both. The methods disagree on it if two put it in opposite orders, each by more than any stated margin, and it's otherwise too close to tell if one is within that margin. Signs are counted likewise. A percentage is null where the mean size is within the margin. Agreement between methods doesn't show that they're right.", "quantities": [{"quantity": "the neutral defect's formation energy, with every element from its own phase, in eV", "methods_and_checks": ["Plane-wave DFT, of single defects or pairs in free-standing monolayers, in cells of 72 to 252 sites at Γ, with no spin–orbit coupling. Each charge's lowest shape and spin was searched for, and charged cells are corrected to a lone defect. HSE06, r²SCAN+rVV10 and rev-vdW-DF2 are relaxed on their own lattices. The screened hybrid, whose exact exchange follows the sheet's screening, is a single point on HSE06's structure. X_Y is X on a site of Y, v a vacancy, ad an adatom and i an interstitial. The levels missed their lab check, by about 15% of the gap against 12 that were measured on substrates, and ordered those no better than chance. HSE06's type of doping was right in 24 of 26 cases. No formation energy was checked against a measurement."], "members": [{"member": "-2%", "HSE06": -0.42, "r²SCAN+rVV10": -0.76, "rev-vdW-DF2": -0.51}, {"member": "0%", "HSE06": -0.34, "r²SCAN+rVV10": -0.65, "rev-vdW-DF2": -0.4}, {"member": "+2%", "HSE06": -0.31, "r²SCAN+rVV10": -0.59, "rev-vdW-DF2": -0.34}, {"member": "+4%", "HSE06": -0.33, "r²SCAN+rVV10": -0.59, "rev-vdW-DF2": -0.33}], "agreement": {"margin": 0.1, "all methods": {"on_each_member's_sign": {"agree": 4, "disagree": 0}, "on_each_pair's_order": {"agree": 1, "disagree": 0, "too_close_to_tell": 5}}, "r²SCAN+rVV10 against HSE06": {"on_each_member's_sign": {"agree": 4, "disagree": 0}, "on_each_pair's_order": {"agree": 1, "disagree": 0, "too_close_to_tell": 5}, "mean_difference": -0.297, "mean_absolute_difference_as_percent_of_the_mean_size": 85.0, "mean_absolute_difference_in_changes_between_members_as_percent_of_their_mean_size": null}, "rev-vdW-DF2 against HSE06": {"on_each_member's_sign": {"agree": 4, "disagree": 0}, "on_each_pair's_order": {"agree": 1, "disagree": 0, "too_close_to_tell": 5}, "mean_difference": -0.045, "mean_absolute_difference_as_percent_of_the_mean_size": 12.9, "mean_absolute_difference_in_changes_between_members_as_percent_of_their_mean_size": null}}}, {"quantity": "the (+1/0) level, in eV above the middle of each method's own gap", "methods_and_checks": ["Plane-wave DFT, of single defects or pairs in free-standing monolayers, in cells of 72 to 252 sites at Γ, with no spin–orbit coupling. Each charge's lowest shape and spin was searched for, and charged cells are corrected to a lone defect. HSE06, r²SCAN+rVV10 and rev-vdW-DF2 are relaxed on their own lattices. The screened hybrid, whose exact exchange follows the sheet's screening, is a single point on HSE06's structure. X_Y is X on a site of Y, v a vacancy, ad an adatom and i an interstitial. The levels missed their lab check, by about 15% of the gap against 12 that were measured on substrates, and ordered those no better than chance. HSE06's type of doping was right in 24 of 26 cases. No formation energy was checked against a measurement."], "members": [{"member": "-2%", "note": "HSE06's gap is 2.50 eV.", "HSE06": -0.05, "screened hybrid": 0.02, "r²SCAN+rVV10": 0.02, "rev-vdW-DF2": 0.06}, {"member": "0%", "note": "HSE06's gap is 2.22 eV.", "HSE06": 0.0, "screened hybrid": 0.07, "r²SCAN+rVV10": 0.05, "rev-vdW-DF2": 0.07}, {"member": "+2%", "note": "HSE06's gap is 1.75 eV.", "HSE06": -0.06, "screened hybrid": -0.01, "r²SCAN+rVV10": -0.04, "rev-vdW-DF2": 0.03}, {"member": "+4%", "note": "HSE06's gap is 1.29 eV.", "HSE06": -0.17, "screened hybrid": -0.11, "r²SCAN+rVV10": -0.15, "rev-vdW-DF2": -0.06}], "agreement": {"margin": 0.1, "all methods": {"on_each_member's_sign": {"agree": 0, "disagree": 0, "too_close_to_tell": 4}, "on_each_pair's_order": {"agree": 2, "disagree": 0, "too_close_to_tell": 4}}, "screened hybrid against HSE06": {"on_each_member's_sign": {"agree": 1, "disagree": 0, "too_close_to_tell": 3}, "on_each_pair's_order": {"agree": 2, "disagree": 0, "too_close_to_tell": 4}, "mean_difference": 0.0625, "mean_absolute_difference_as_percent_of_the_mean_size": null, "mean_absolute_difference_in_changes_between_members_as_percent_of_their_mean_size": null}, "r²SCAN+rVV10 against HSE06": {"on_each_member's_sign": {"agree": 1, "disagree": 0, "too_close_to_tell": 3}, "on_each_pair's_order": {"agree": 3, "disagree": 0, "too_close_to_tell": 3}, "mean_difference": 0.04, "mean_absolute_difference_as_percent_of_the_mean_size": null, "mean_absolute_difference_in_changes_between_members_as_percent_of_their_mean_size": null}, "rev-vdW-DF2 against HSE06": {"on_each_member's_sign": {"agree": 0, "disagree": 0, "too_close_to_tell": 4}, "on_each_pair's_order": {"agree": 2, "disagree": 0, "too_close_to_tell": 4}, "mean_difference": 0.095, "mean_absolute_difference_as_percent_of_the_mean_size": null, "mean_absolute_difference_in_changes_between_members_as_percent_of_their_mean_size": null}}}, {"quantity": "the (0/-1) level, in eV above the middle of each method's own gap", "methods_and_checks": ["Plane-wave DFT, of single defects or pairs in free-standing monolayers, in cells of 72 to 252 sites at Γ, with no spin–orbit coupling. Each charge's lowest shape and spin was searched for, and charged cells are corrected to a lone defect. HSE06, r²SCAN+rVV10 and rev-vdW-DF2 are relaxed on their own lattices. The screened hybrid, whose exact exchange follows the sheet's screening, is a single point on HSE06's structure. X_Y is X on a site of Y, v a vacancy, ad an adatom and i an interstitial. The levels missed their lab check, by about 15% of the gap against 12 that were measured on substrates, and ordered those no better than chance. HSE06's type of doping was right in 24 of 26 cases. No formation energy was checked against a measurement."], "members": [{"member": "-2%", "note": "HSE06's gap is 2.50 eV.", "HSE06": 1.07, "screened hybrid": 1.07, "r²SCAN+rVV10": 1.02, "rev-vdW-DF2": 0.84}, {"member": "0%", "note": "HSE06's gap is 2.22 eV.", "HSE06": 1.15, "screened hybrid": 1.18, "r²SCAN+rVV10": 1.14, "rev-vdW-DF2": 1.14}, {"member": "+2%", "note": "HSE06's gap is 1.75 eV.", "HSE06": 1.05, "screened hybrid": 1.07}, {"member": "+4%", "note": "No such level was found in or near the gap."}], "agreement": {"margin": 0.1, "all methods": {"on_each_member's_sign": {"agree": 3, "disagree": 0}, "on_each_pair's_order": {"agree": 0, "disagree": 0, "too_close_to_tell": 3}}, "screened hybrid against HSE06": {"on_each_member's_sign": {"agree": 3, "disagree": 0}, "on_each_pair's_order": {"agree": 0, "disagree": 0, "too_close_to_tell": 3}, "mean_difference": 0.0167, "mean_absolute_difference_as_percent_of_the_mean_size": 1.5, "mean_absolute_difference_in_changes_between_members_as_percent_of_their_mean_size": null}, "r²SCAN+rVV10 against HSE06": {"on_each_member's_sign": {"agree": 2, "disagree": 0}, "on_each_pair's_order": {"agree": 0, "disagree": 0, "too_close_to_tell": 1}, "mean_difference": -0.03, "mean_absolute_difference_as_percent_of_the_mean_size": 2.7, "mean_absolute_difference_in_changes_between_members_as_percent_of_their_mean_size": null}, "rev-vdW-DF2 against HSE06": {"on_each_member's_sign": {"agree": 2, "disagree": 0}, "on_each_pair's_order": {"agree": 0, "disagree": 0, "too_close_to_tell": 1}, "mean_difference": -0.12, "mean_absolute_difference_as_percent_of_the_mean_size": 10.8, "mean_absolute_difference_in_changes_between_members_as_percent_of_their_mean_size": null}}}]}